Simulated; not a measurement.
{"formula": "MgInGaSe4", "space_group": "I-4", "property": "effective masses", "method": {"name": "r²SCAN+rVV10 without spin–orbit coupling or phonons, as the bare bands' conductivity masses, averaged over each edge's carriers at 300 K", "program": "The DFT code and BoltzTraP2 26.3.1", "known_error": "In our tests against HSE06 with spin–orbit coupling, r²SCAN's mean masses were 8% off for the electrons of 12 semiconductors and 13% off for the holes of nine, which were mostly too light."}, "notes": ["A carrier's mass is the harmonic mean over directions.", "The distance to the next band is the least at one k-point, among the states within 0.1 eV of the edge.", "Spin–orbit coupling on its heavy atoms can change the masses markedly.", "Spin–orbit coupling splits a degenerate valence top, and can make the holes' density-of-states mass lighter.", "The remaining notes are on the crystal's structure and ground state.", "The gap in r²SCAN+rVV10 is typically 20 to 30% too narrow, by our tests."], "structure": {"cell": {"a": 5.873, "c": 10.936}, "sites": [["Mg", "2a", 0, 0, 0], ["In", "2b", 0, 0, 0.5], ["Ga", "2c", 0, 0.5, 0.25], ["Se", "8g", 0.2461, 0.2509, 0.8594]], "relaxed_in": "r²SCAN+rVV10", "starting_structure": "a calculated one from the Alexandria database"}, "values": {"electron_mass_mₑ": 0.22, "electron_masses_by_direction_mₑ": {"in the ab plane": 0.2, "along c": 0.26}, "electron_density_of_states_mass_mₑ": 0.21, "effective_density_of_conduction_states_at_300_K_per_cm3": 2.4e+18, "conduction_bottom_at": "Γ", "distance_to_the_next_conduction_band_eV": 1.17, "hole_mass_mₑ": 1.6, "hole_masses_by_direction_mₑ": {"in the ab plane": 1.7, "along c": 1.5}, "hole_density_of_states_mass_mₑ": 5.8, "effective_density_of_valence_states_at_300_K_per_cm3": 3.5e+20, "valence_top_at": "Γ", "distance_to_the_next_valence_band_eV": 0.0}, "ground_state": {"method": "r²SCAN+rVV10", "program": "dft", "energy_above_hull_meV_per_atom": 7, "magnetic_order": "none"}, "notes_on_the_results": {"notes": ["Two bands meet at the valence top."]}, "run_times": {"this_property": ["r²SCAN+rVV10 single point with band energies, 2 runs (7 atoms, 4×4×4 k-mesh): 8 s (bands at 1 k-point) and 16 s (bands at 48 k-points) on 4 vCPUs (AMD EPYC).", "r²SCAN+rVV10 single point with band energies, 5 runs (7 atoms, 4×4×4 k-mesh): from 8 s (bands at 263 k-points) to 16 s (bands at 320 k-points) on 16 vCPUs (AMD EPYC), summing to 63 s.", "BoltzTraP2, band interpolation and Boltzmann transport (7 atoms, 4 bands, 781 irreducible k-points): 37 s on 4 vCPUs (AMD EPYC).", "Together these used 21 vCPU-minutes."]}}